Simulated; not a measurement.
{"material": "ZrSi₂ on GaSb(001)", "family": "semiconductors under one contact", "design": {"semiconductor": "GaSb", "face": "(001)", "contact": "ZrSi2"}, "name": "ZrSi₂ on GaSb(001)", "semiconductor": "GaSb", "semiconductor_face": "(001)", "contact": "ZrSi2", "contact_structure": "C49", "contact_space_group": "Cmcm", "spin": "none, so any magnetic order is left out", "terminating_element": null, "segregated_element": null, "method": "Periodic cells of alternating semiconductor and contact, each with two interfaces and its own orientation of the contact, which takes the strain. The learned potential PET-MAD chose each cell's endings and arrangement. Our DFT code then relaxed all but the semiconductor's middle in r²SCAN (PAW, 480 eV). A barrier joins r²SCAN's Fermi level to the bulk's HSE06 band edges through the electrostatic potential in that middle, with spin–orbit coupling in the valence edge. It and the interface energy are means of the cell's two interfaces. The interface energy is against the bulk semiconductor and the strained contact, whose strain energy is the learned potential's, at the chemical potentials given, which are in the middle of any range that is left free, and against the pure element for any added atoms. That with no reservoir has each cell at the potentials that favour it least, of those that the two crystals allow. A relaxation has settled once its forces are under 0.12 eV/Å and the next step promises under 0.03 eV, or once they are under 0.35 eV/Å and two steps have gained under 0.03 eV.", "check_against_measurements": {"summary": "The calculated electron barriers were compared with 84 published values, for cleanly laid metals and a few silicides on 16 semiconductors, and their difference between two semiconductors under one contact was 0.42 eV off (root mean square), or 0.38 eV without two partly finished cases. Diamond, SiC, GaN and ZnO were then set aside, as their barriers had been 0.6 to 1.2 eV off in separate checks of changing the contact, and on the other eleven it was 0.30 eV off, against 0.58 eV for predicting none, with barriers that were 0.16 eV too low on average, and nearly 0.4 eV on ZnS, ZnTe and CdTe. The difference between two contacts on one III–V crystal was worse than predicting none, and so was that between two nitrides or other such compounds on Si or Ge. On Ge, counting a later comparison, six of the seven contacts that were calculated under 0.35 eV measure 0.49 to 0.60. The ordered alloys, InAs, GaSb, AlSb, AlP, BP, BAs, BeTe, CdSe, the polar faces of CdS, compound contacts on any of these but Si and Ge, hole barriers, interface energies and the effect of changing the face are unchecked.", "properties": {"electron barrier": {"bar": "missed, with an error in a change of 0.42 eV, against a bar of 0.40 and 1.50 for predicting no change, once two partly finished cases are counted", "least_change_taken_as_resolved": "0.45 eV"}}, "failed": {"a barrier's change between two contacts on one III–V crystal": "an error in a change of 0.22 eV, against a bar of 0.40 and 0.17 for predicting no change", "a barrier's change between two nitrides or other such compounds on Si or Ge": "an error in a change of 0.36 eV, against a bar of 0.40 and 0.26 for predicting no change"}}, "notes": ["with one cell, the barrier is that of the arrangement found, and another search could give a different one", "every interface is clean and at 0 K; the search lets the outer 3 to 4 Å of each crystal mix, which for a reactive metal can take up most or all of the contact, as that may be only 11 Å thick", "the search is short and can miss the lowest arrangement, and the barriers have no image lowering or band bending", "the k-mesh is shifted to leave out the zone's centre, so states at a band's very edge aren't sampled; a negative barrier means that the Fermi level lies in the band, and its size is rough", "VASP supplied the band edges' small steps from the k-mesh to the true extrema, and the spin–orbit shift"], "caution": "Some of these results are doubtful; see the notes after them.", "electron_barrier_eV": 0.37, "hole_barrier_eV": 0.17, "hse06_band_gap_eV": 0.54, "interface_energy_J_per_m2": 0.53, "interface_energy_with_no_reservoir_J_per_m2": 1.21, "values_are": "means over the cells", "cells_without_a_result": 0, "barrier_standard_error_eV": 0.31, "barrier_standard_error_is": "from the difference between a cell's two interfaces", "chemical_potentials_against_the_elements_eV": {"Ga": -0.23, "Sb": -0.23, "Zr": -0.99, "Si": -0.5}, "cells": [{"contact_face": "(010)", "contact_strains_percent": [5.8, 5.2], "area_angstrom2": 75.2, "formula": "Ga30Sb32Si40Zr26", "electron_barrier_eV": 0.37, "hole_barrier_eV": 0.17, "interface_energy_J_per_m2": 0.53, "rough_electron_barriers_at_the_semiconductors_upper_and_lower_faces_from_the_field_in_its_middle_eV": [0.67, 0.06], "k_mesh": [4, 4, 1], "largest_force_eV_per_angstrom": 0.089, "relaxation_settled": true, "thickest_mixed_layer_angstrom": 0.6, "contact_atoms": 66, "contact_atoms_over_3.6_angstrom_from_the_semiconductors": 47, "structure_from_the_learned_potential": {"lattice_angstrom": [[8.672, 0.0, 0.0], [0.0, 8.672, 0.0], [3.244, -1.82, 39.854]], "species": ["Zr", "Zr", "Zr", "Zr", "Zr", "Si", "Si", "Si", "Si", "Si", "Si", "Si", "Si", "Si", "Si", "Zr", "Zr", "Zr", "Zr", "Zr", "Ga", "Sb", "Zr", "Sb", "Sb", "Sb", "Ga", "Ga", "Ga", "Ga", "Sb", "Sb", "Sb", "Sb", "Ga", "Ga", "Ga", "Ga", "Sb", "Sb", "Sb", "Sb", "Ga", "Ga", "Ga", "Ga", "Sb", "Sb", "Sb", "Sb", "Ga", "Ga", "Ga", "Ga", "Sb", "Sb", "Sb", "Sb", "Ga", "Ga", "Ga", "Ga", "Sb", "Sb", "Sb", "Sb", "Ga", "Ga", "Ga", "Ga", "Sb", "Sb", "Sb", "Sb", "Ga", "Ga", "Ga", "Ga", "Sb", "Sb", "Sb", "Sb", "Zr", "Zr", "Zr", "Zr", "Zr", "Ga", "Si", "Si", "Si", "Si", "Si", "Si", "Si", "Si", "Si", "Si", "Zr", "Zr", "Zr", "Zr", "Zr", "Si", "Si", "Si", "Si", "Si", "Si", "Si", "Si", "Si", "Si", "Zr", "Zr", "Zr", "Zr", "Zr", "Si", "Si", "Si", "Si", "Si", "Si", "Si", "Si", "Si", "Si"], "cartesian_positions_angstrom": [[2.484, 0.362, -15.43], [7.668, 7.272, -15.416], [5.945, 2.105, -15.417], [4.239, 5.553, -15.407], [0.713, 3.849, -15.409], [8.525, 1.265, -14.749], [3.394, 2.965, -14.653], [5.052, 8.142, -14.656], [1.61, 6.431, -14.649], [6.804, 4.69, -14.459], [1.601, 2.144, -13.269], [6.809, 0.362, -13.286], [3.376, 7.254, -13.099], [8.565, 5.624, -12.985], [5.023, 3.807, -12.965], [0.78, 8.232, -12.666], [2.42, 4.688, -12.592], [4.173, 1.152, -12.535], [6.012, 6.475, -12.412], [7.601, 2.865, -12.398], [1.138, 2.256, -10.784], [6.554, 0.173, -10.465], [8.655, 6.404, -10.28], [6.437, 4.402, -10.116], [2.214, 8.558, -10.063], [2.265, 4.489, -9.74], [4.543, 8.654, -8.588], [8.601, 0.043, -8.527], [8.568, 4.321, -8.391], [4.476, 4.329, -8.304], [4.367, 6.554, -6.908], [4.349, 2.1, -6.919], [-0.013, 6.536, -6.883], [-0.03, 2.146, -6.921], [6.504, 2.168, -5.366], [6.504, 6.504, -5.366], [2.168, 2.168, -5.366], [2.168, 6.504, -5.366], [6.504, 4.336, -3.833], [6.504, 8.672, -3.833], [2.168, 4.336, -3.833], [2.168, 8.672, -3.833], [0.0, 0.0, -2.3], [0.0, 4.336, -2.3], [4.336, 0.0, -2.3], [4.336, 4.336, -2.3], [0.0, 2.168, -0.766], [0.0, 6.504, -0.766], [4.336, 2.168, -0.766], [4.336, 6.504, -0.766], [2.168, 6.504, 0.766], [2.168, 2.168, 0.766], [6.504, 6.504, 0.766], [6.504, 2.168, 0.766], [2.168, 8.672, 2.3], [2.168, 4.336, 2.3], [6.504, 8.672, 2.3], [6.504, 4.336, 2.3], [4.336, 4.336, 3.833], [4.336, 0.0, 3.833], [0.0, 4.336, 3.833], [0.0, 0.0, 3.833], [4.336, 6.504, 5.366], [4.336, 2.168, 5.366], [0.0, 6.504, 5.366], [0.0, 2.168, 5.366], [6.488, 2.14, 6.988], [6.537, 6.384, 6.895], [2.19, 2.239, 6.902], [2.13, 6.567, 6.87], [2.032, 4.43, 8.402], [2.246, 0.05, 8.42], [6.542, 8.52, 8.433], [6.472, 4.33, 8.59], [4.355, 7.705, 9.767], [4.185, 5.123, 9.798], [0.072, 0.06, 9.94], [8.662, 4.512, 10.235], [8.317, 2.029, 11.755], [1.254, 7.171, 11.848], [3.2, 3.732, 11.94], [4.84, 0.282, 12.013], [3.942, 6.353, 13.025], [0.539, 4.589, 13.035], [2.219, 1.145, 13.079], [5.746, 2.851, 13.086], [7.456, 8.112, 13.115], [6.587, 5.486, 13.272], [2.244, 5.493, 15.114], [3.985, 1.998, 15.122], [3.088, 8.068, 15.123], [0.499, 0.291, 15.137], [1.394, 2.876, 15.134], [6.588, 1.149, 15.145], [7.509, 3.652, 15.156], [4.77, 4.576, 15.155], [5.638, 7.278, 15.161], [8.393, 6.39, 15.171], [8.322, 2.007, 17.285], [3.11, 3.743, 17.262], [1.388, 7.212, 17.275], [6.583, 5.473, 17.231], [4.836, 0.276, 17.268], [0.515, 4.613, 18.012], [3.981, 6.341, 18.009], [2.247, 1.141, 18.004], [7.449, 8.079, 18.006], [5.714, 2.875, 18.009], [7.448, 3.75, 19.505], [2.249, 5.477, 19.511], [0.512, 0.276, 19.509], [5.718, 7.211, 19.501], [3.98, 2.011, 19.508], [8.317, 6.344, 20.243], [3.113, 8.081, 20.25], [1.38, 2.88, 20.237], [6.581, 1.146, 20.249], [4.852, 4.61, 20.248], [6.589, 5.457, 22.339], [1.378, 7.206, 22.331], [8.317, 2.008, 22.333], [4.838, 0.288, 22.334], [3.113, 3.744, 22.331], [0.512, 4.61, 22.352], [3.975, 6.348, 22.355], [2.25, 1.15, 22.348], [7.46, 8.079, 22.352], [5.723, 2.877, 22.36]]}, "structure_relaxed_in_r2scan": {"lattice_angstrom": [[8.672, 0.0, 0.0], [0.0, 8.672, 0.0], [3.197, -1.807, 39.906]], "species": ["Zr", "Zr", "Zr", "Zr", "Zr", "Si", "Si", "Si", "Si", "Si", "Si", "Si", "Si", "Si", "Si", "Zr", "Zr", "Zr", "Zr", "Zr", "Ga", "Sb", "Zr", "Sb", "Sb", "Sb", "Ga", "Ga", "Ga", "Ga", "Sb", "Sb", "Sb", "Sb", "Ga", "Ga", "Ga", "Ga", "Sb", "Sb", "Sb", "Sb", "Ga", "Ga", "Ga", "Ga", "Sb", "Sb", "Sb", "Sb", "Ga", "Ga", "Ga", "Ga", "Sb", "Sb", "Sb", "Sb", "Ga", "Ga", "Ga", "Ga", "Sb", "Sb", "Sb", "Sb", "Ga", "Ga", "Ga", "Ga", "Sb", "Sb", "Sb", "Sb", "Ga", "Ga", "Ga", "Ga", "Sb", "Sb", "Sb", "Sb", "Zr", "Zr", "Zr", "Zr", "Zr", "Ga", "Si", "Si", "Si", "Si", "Si", "Si", "Si", "Si", "Si", "Si", "Zr", "Zr", "Zr", "Zr", "Zr", "Si", "Si", "Si", "Si", "Si", "Si", "Si", "Si", "Si", "Si", "Zr", "Zr", "Zr", "Zr", "Zr", "Si", "Si", "Si", "Si", "Si", "Si", "Si", "Si", "Si", "Si"], "cartesian_positions_angstrom": [[2.525, 0.356, -15.479], [7.72, 7.254, -15.459], [5.994, 2.105, -15.467], [4.269, 5.555, -15.448], [0.751, 3.83, -15.466], [8.599, 1.241, -14.817], [3.444, 2.967, -14.692], [5.093, 8.144, -14.706], [1.62, 6.401, -14.667], [6.832, 4.691, -14.517], [1.654, 2.141, -13.321], [6.879, 0.354, -13.342], [3.416, 7.24, -13.159], [8.586, 5.582, -13.012], [5.056, 3.828, -12.9], [0.817, 8.208, -12.69], [2.466, 4.686, -12.636], [4.246, 1.183, -12.583], [6.043, 6.482, -12.454], [7.636, 2.858, -12.49], [1.153, 2.264, -10.842], [6.4, 0.123, -10.506], [8.653, 6.488, -10.264], [6.479, 4.426, -10.167], [2.207, 8.57, -10.078], [2.25, 4.507, -9.765], [4.514, 8.635, -8.546], [8.563, 0.092, -8.552], [8.576, 4.368, -8.362], [4.482, 4.307, -8.353], [4.362, 6.519, -6.907], [4.346, 2.099, -6.917], [-0.014, 6.579, -6.879], [-0.035, 2.17, -6.929], [6.504, 2.168, -5.366], [6.504, 6.504, -5.366], [2.168, 2.168, -5.366], [2.168, 6.504, -5.366], [6.504, 4.336, -3.833], [6.504, 8.672, -3.833], [2.168, 4.336, -3.833], [2.168, 8.672, -3.833], [0.0, 0.0, -2.3], [0.0, 4.336, -2.3], [4.336, 0.0, -2.3], [4.336, 4.336, -2.3], [0.0, 2.168, -0.766], [0.0, 6.504, -0.766], [4.336, 2.168, -0.766], [4.336, 6.504, -0.766], [2.168, 6.504, 0.766], [2.168, 2.168, 0.766], [6.504, 6.504, 0.766], [6.504, 2.168, 0.766], [2.168, 8.672, 2.3], [2.168, 4.336, 2.3], [6.504, 8.672, 2.3], [6.504, 4.336, 2.3], [4.336, 4.336, 3.833], [4.336, 0.0, 3.833], [0.0, 4.336, 3.833], [0.0, 0.0, 3.833], [4.336, 6.504, 5.366], [4.336, 2.168, 5.366], [0.0, 6.504, 5.366], [0.0, 2.168, 5.366], [6.491, 2.16, 6.985], [6.541, 6.384, 6.887], [2.19, 2.259, 6.902], [2.126, 6.567, 6.871], [2.009, 4.44, 8.416], [2.25, 0.064, 8.406], [6.539, 8.531, 8.406], [6.47, 4.336, 8.594], [4.359, 7.736, 9.77], [4.179, 5.141, 9.808], [0.074, 0.022, 9.927], [8.628, 4.513, 10.269], [8.328, 1.995, 11.767], [1.2, 7.199, 11.923], [3.241, 3.75, 11.965], [4.842, 0.244, 12.046], [3.937, 6.364, 13.088], [0.552, 4.554, 13.056], [2.24, 1.143, 13.107], [5.745, 2.823, 13.127], [7.442, 8.117, 13.195], [6.607, 5.483, 12.896], [2.234, 5.508, 15.149], [3.98, 1.986, 15.161], [3.085, 8.079, 15.17], [0.515, 0.322, 15.18], [1.4, 2.849, 15.164], [6.598, 1.158, 15.197], [7.469, 3.756, 15.17], [4.872, 4.607, 15.173], [5.675, 7.182, 15.186], [8.293, 6.32, 15.183], [8.32, 2.017, 17.31], [3.099, 3.746, 17.277], [1.388, 7.212, 17.289], [6.581, 5.474, 17.302], [4.834, 0.274, 17.299], [0.509, 4.616, 18.001], [3.979, 6.343, 17.993], [2.243, 1.143, 17.986], [7.447, 8.078, 17.995], [5.712, 2.881, 17.997], [7.447, 3.748, 19.541], [2.246, 5.482, 19.533], [0.514, 0.27, 19.533], [5.71, 7.217, 19.538], [3.975, 2.019, 19.525], [8.317, 6.341, 20.257], [3.114, 8.082, 20.262], [1.374, 2.883, 20.243], [6.581, 1.148, 20.252], [4.845, 4.613, 20.253], [6.571, 5.469, 22.351], [1.37, 7.223, 22.354], [8.324, 2.013, 22.341], [4.853, 0.28, 22.342], [3.1, 3.751, 22.341], [0.515, 4.596, 22.369], [3.98, 6.35, 22.359], [2.232, 1.16, 22.366], [7.453, 8.084, 22.355], [5.716, 2.892, 22.365]]}}], "notes_on_the_results": {"notes": ["at electron barriers under 0.20 eV the Fermi level is inside r²SCAN's own conduction band, whose electrons may hold the barrier up", "at hole barriers under −0.07 eV the Fermi level is inside r²SCAN's own valence band, whose holes may hold the barrier up", "the search could add or remove atoms at the chemical potentials given, as if from a reservoir, and the interface energy includes what that gained; had the two crystals been their only source, with pure elements left over, the same cells would give 1.21 J/m², or less if those elements reacted in turn", "the calculated gap is 0.2 to 0.4 eV narrower than the measured one"]}, "run_times": ["structure search with the learned potential PET-MAD (128 atoms): 1,125 s on 16 vCPUs (AMD EPYC).", "r²SCAN relaxation in our DFT code (128 atoms): 159 s on 16 vCPUs (AMD EPYC).", "r²SCAN single point in our DFT code (128 atoms): 836 s on 16 vCPUs (AMD EPYC)."]}